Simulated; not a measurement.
{"formula": "C6H38B2MgN18", "space_group": "R-3", "property": "band gap", "method": {"name": "HSE06, without phonons or spin–orbit coupling, but for the values that name the coupling", "program": "dft", "known_error": "In our tests on crystals of molecules or rare-gas atoms, HSE06's gap was 2 to 4.6 eV narrower than our G₀W₀'s and 3.8 narrower than one measured band gap, though 0.3 above one edge of absorption."}, "notes": ["Coordinates of k are in the reciprocal axes of the conventional cell."], "values": {"band_gap_eV": 6.31, "gap_type": "indirect", "valence_top_at": "zone-boundary point k = (0, 1, 0.5)", "conduction_bottom_at": "Γ", "least_direct_gap_eV": 6.44, "least_direct_gap_at": "Γ", "band_gap_with_spin_orbit_eV": 6.31}, "structure": {"cell": {"a": 11.529, "c": 13.854}, "sites": [["Mg", "3a", 0, 0, 0], ["B", "6c", 0, 0, 0.3267], ["C", "18f", 0.0449, 0.4522, 0.7573], ["N", "18f", 0.0185, 0.1587, 0.0988], ["N", "18f", 0.012, 0.5697, 0.3323], ["N", "18f", 0.0416, 0.6068, 0.1678], ["H", "6c", 0, 0, 0.4147], ["H", "18f", 0.0019, 0.6148, 0.1044], ["H", "18f", 0.001, 0.8706, 0.831], ["H", "18f", 0.027, 0.916, 0.2966], ["H", "18f", 0.021, 0.222, 0.4834], ["H", "18f", 0.0484, 0.5031, 0.6199], ["H", "18f", 0.0738, 0.85, 0.6674]], "relaxed_in": "r²SCAN+rVV10", "starting_structure": "a calculated one from the Materials Cloud three-dimensional crystals database, as copied in the data set Massive Atomic Diversity"}, "ground_state": {"method": "r²SCAN+rVV10", "program": "dft", "energy_above_hull_meV_per_atom": 128, "band_gap_eV": 5.24, "magnetic_order": "none"}, "notes_on_the_results": {"notes": ["Spin–orbit coupling doesn't change the gap in r²SCAN on this structure, and so is taken not to change HSE06's."]}, "run_times": {"this_property": ["HSE06 single point with band energies (65 atoms, 3×3×3 k-mesh, bands at 3 k-points): 27 s on 16 vCPUs (Intel Xeon 6975P-C).", "r²SCAN single point, 2 runs (65 atoms): 14 s (3×3×3 k-mesh) and 20 s (81 k-points) on 4 vCPUs (Intel Xeon).", "r²SCAN single point with band energies (65 atoms, 3×3×3 k-mesh, bands at 35 k-points): 27 s on 4 vCPUs (AMD EPYC 9R45).", "r²SCAN single point with band energies (65 atoms, 3×3×3 k-mesh, bands at 33 k-points): 18 s on 16 vCPUs (Intel Xeon).", "r²SCAN+SOC single point with band energies (65 atoms, 3×3×3 k-mesh, with a search for the band edges over many further k-points): 25 s on 16 vCPUs (Intel Xeon).", "Together these used 23 vCPU-minutes.", "Of these, the runs added for a study of the band edges with spin–orbit coupling (methods run: r²SCAN, r²SCAN+SOC) used 16 vCPU-minutes.", "A calculation may also rest on runs that weren't added for it."]}}